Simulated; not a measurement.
{"formula": "Mg2SiO4", "space_group": "Pnma", "property": "relaxed structure and ground state", "method": {"name": "r²SCAN", "program": "ABINIT 10.8.3", "in_general": "The crystal is relaxed with density functional theory in ABINIT, a plane-wave PAW code, using r²SCAN, a meta-GGA functional, with spin. DFT starts from a learned potential's guess (PET-MAD or PET-OMat) where that lies near the starting structure, and from the starting structure too where the guess goes far. A few collinear magnetic orders are tried wherever a moment survives, and the relaxation keeps the starting symmetry unless such an order lowers it. All this is at 0 K, for perfectly ordered crystals, without zero-point energy, spin–orbit coupling, a Hubbard U or long-range dispersion forces. ABINIT's PAW files are the JTH set, which was made with PBE.", "caveats": ["With this program's PAW files, the formation energies of some oxides, nitrides and fluorides lay 0.04 to 0.07 eV per atom from another program's in tests."]}, "structure": {"cell": {"a": 10.19, "b": 5.981, "c": 4.751}, "sites": [["Mg", "4a", 0, 0, 0], ["Mg", "4c", 0.2232, 0.25, 0.4915], ["Si", "4c", 0.4061, 0.25, 0.9262], ["O", "4c", 0.053, 0.25, 0.7212], ["O", "4c", 0.4084, 0.25, 0.2654], ["O", "8d", 0.163, 0.5334, 0.2775]], "relaxed_in": "r²SCAN", "starting_structure": "a measured one from the Crystallography Open Database", "before_relaxation": {"space_group": "Pnma", "cell": {"a": 10.201, "b": 5.983, "c": 4.755}, "sites": [["Mg", "4a", 0, 0, 0], ["Mg", "4c", 0.2227, 0.25, 0.4915], ["Si", "4c", 0.406, 0.25, 0.9264], ["O", "4c", 0.0531, 0.25, 0.7211], ["O", "4c", 0.4084, 0.25, 0.2653], ["O", "8d", 0.1627, 0.5332, 0.2778]]}}, "values": {"volume_Å3_per_atom": 10.34, "density_g_per_cm3": 3.23, "formation_energy_eV_per_atom": -3.087, "band_gap_eV": 5.65, "least_direct_gap_eV": 5.65, "magnetic_order": "none"}, "measured": ["Measured at an unlisted temperature: a = 10.201 Å, b = 5.983 Å and c = 4.755 Å (Yamazaki and Toraya, Journal of Applied Crystallography, 1999; COD 9014297). The relaxed volume is 0.2% smaller. In the measured cell, the relaxed fractional coordinates put every atom within 0.01 Å of its measured place."], "notes_on_the_results": {"notes": ["Relaxed Mg₂SiO₄: space group Pnma, 28 atoms in the primitive cell, 10.34 Å³ per atom, 3.23 g/cm³", "Neighbours: Mg1 has 6 O (2 at 2.07, 2 at 2.09 and 2 at 2.13 Å) [MgO₆ octahedron, angles 75 to 105°]. Mg2 has 6 O at 2.05 to 2.21 Å [MgO₆ octahedron, angles 72 to 110°]. Si has 4 O (1 at 1.61, 2 at 1.64 and 1 at 1.65 Å) [SiO₄ tetrahedron, angles 102 to 116°]. O1 has 1 Si at 1.65 Å and 3 Mg (1 at 2.05 and 2 at 2.07 Å). O2 has 1 Si at 1.61 Å and 3 Mg (2 at 2.09 and 1 at 2.17 Å). O3 has 1 Si at 1.64 Å and 3 Mg (1 at 2.07, 1 at 2.13 and 1 at 2.21 Å). The shortest Mg–Si distance is 2.69 Å, Mg–Mg 2.99 Å and Si–Si 3.62 Å.", "Formation energy: −3.087 eV per atom, from hcp Mg (space group P6_3/mmc), Si (space group Fd-3m) and O₂ molecules.", "Magnetism: no moments survive from a start with parallel spins.", "Band gap (r²SCAN): 5.65 eV, direct, at Γ."]}, "run_times": {"this_calculation": ["ABINIT, r²SCAN single point, 2 runs (28 atoms): 9.7 min (16 k-points, spin-polarised, light settings) and 9.9 min (105 k-points) on 16 vCPUs.", "The learned potential PET-OMat, finite-difference Hessian to precondition DFT's relaxation (28 atoms): 10 s on 4 vCPUs (AMD EPYC).", "ABINIT, r²SCAN relaxation (28 atoms, 16 k-points, 2 steps): 6.8 min on 16 vCPUs (Intel Xeon).", "ABINIT, r²SCAN single point with band energies (28 atoms, 36 k-points, bands at 76 k-points): 10 min on 16 vCPUs (Intel Xeon).", "Together these used 9.8 vCPU-hours."]}}